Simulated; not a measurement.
{"formula": "TlAuCl2F2", "space_group": "C2/c", "property": "electric field gradients and quadrupole couplings", "method": {"name": "r²SCAN+rVV10", "program": "dft", "known_error": "These runs use's own PAW data, which differ from the ground state's."}, "notes": ["The gradients are for atoms at rest. Vzz is the tensor's principal value of largest size. A coupling is the size of eQVzz/h, for the isotope's tabulated quadrupole moment Q (Stone, IAEA, INDC(NDS)-0833, 2021).", "Spin–orbit coupling is left out, which can move the gradients at and beside Tl and Au. In our tests it moved some heavy elements' by next to nothing, and Bi's in Bi₂Se₃ by over half.", "We haven't compared a gradient at Tl with measurement, so the known error doesn't cover it.", "The remaining notes are on the crystal's structure and ground state.", "In our tests on compounds of Rh, Ir, Pd, Pt or Au with oxygen or a halogen, the gap in r²SCAN+rVV10 was typically 30 to 50% narrower than HSE06's, which may itself be too wide."], "caution": "The crystal's structure or ground state is in some doubt; see the notes after the results.", "structure": {"cell": {"a": 11.908, "b": 4.825, "c": 9.818, "beta": 107.47}, "sites": [["Tl", "4e", 0, 0.2058, 0.25], ["Au", "4c", 0.25, 0.25, 0], ["Cl", "8f", 0.1842, 0.0962, 0.6165], ["F", "8f", 0.0888, 0.3104, 0.8833]], "relaxed_in": "r²SCAN+rVV10", "starting_structure": "a calculated one, made by putting other elements into a structure from the Materials Project or the Crystallography Open Database and relaxing it with the learned potential PET-OMat"}, "values": {"sites": {"Tl": {"Vzz_1e21_V_per_m2": -6.34, "asymmetry": 0.52}, "Au": {"Vzz_1e21_V_per_m2": 9.77, "asymmetry": 0.07, "Vzz_axis": "towards a neighbouring F", "isotope": "197Au", "quadrupole_coupling_size_MHz": 129, "highest_NQR_line_MHz": 64.6}, "Cl": {"Vzz_1e21_V_per_m2": 26.8, "asymmetry": 0.08, "isotope": "35Cl", "quadrupole_coupling_size_MHz": 53.0, "highest_NQR_line_MHz": 26.5}, "F": {"Vzz_1e21_V_per_m2": 22.6, "asymmetry": 0.11}}}, "ground_state": {"method": "r²SCAN+rVV10", "program": "dft", "energy_above_hull_meV_per_atom": 92, "magnetic_order": "none"}, "notes_on_the_results": {"notes": ["Among the atoms of Au, Vzz lies along 2 different directions.", "By Löwdin's projections in the DFT code, Au's d orbitals hold 9.04 electrons, and dxy + dx²−y² − (dxz + dyz)/2 − dz² is +0.52, with z along the axis of Vzz. These counts move charge from anions to cations, so they compare only between sites with like neighbours, and to about 0.03 electron. A positive imbalance makes Vzz more positive, but uneven p orbitals, which aren't counted, often outweigh it.", "The gradient at Au is less sure than the known error says. Those of linear gold(I) were 11 to 38% too small, and those of square-planar gold(III) up to 1.9 mm/s off, most of all where the measured one is near zero.", "The remaining notes are on the crystal's structure and ground state.", "The crystal's relaxation moved far from the starting structure."]}, "run_times": {"this_property": ["r²SCAN+rVV10 single point with electric field gradients (12 atoms, 180 k-points): 20 s on 4 vCPUs (Intel Xeon).", "r²SCAN+rVV10 single point (12 atoms, 180 k-points): 13 s on 16 vCPUs (Intel Xeon).", "Together these used 4.8 vCPU-minutes."]}}